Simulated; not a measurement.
{"formula": "AgMnS2", "space_group": "P-1", "property": "relaxed structure and formation energy", "method": {"name": "r²SCAN", "program": "dft", "known_error": "On compounds other than oxides and halides in our tests, it missed measured formation enthalpies by 0.06 eV per atom and volumes by 1.6% on average. Its competing phases and elements may have used any of our builds. Put on one zero, their energies agreed within 0.13 meV per atom in nine of ten, but about one magnetic run in fifty ended in another state."}, "notes": ["DFT took every step of the relaxation. No distortion of lower symmetry was looked for, except any that an order of spins or orbitals brings, so the crystal may be unstable against one.", "The hull is built from a list of measured and predicted phases of these elements, in the same method. Most of those were relaxed by a learned potential and then loosely by DFT, which in a few left the potential's cell as it was.", "In our tests the cohesive energies of 22 transition metals missed by 0.4 eV per atom on average, and a compound carries its elements' errors in proportion.", "The crystal's structure is within 0.1 Å of space group C2/m.", "The formation energy is relative to fcc Ag, antiferromagnetic δ-Mn (lower in r²SCAN than its usual form) and orthorhombic S₈.", "Its gap is called direct or indirect in the zone of the magnetic cell, which is twice as large as the crystal's primitive cell and folds its bands.", "r²SCAN can choose the wrong magnetic order, or give one to a crystal that really has none."], "caution": "Some of these results are doubtful; see the notes after them.", "structure": {"cell": {"a": 3.414, "b": 3.767, "c": 6.61, "alpha": 98.46, "beta": 90.56, "gamma": 116.89}, "sites": [["Ag", "1a", 0, 0, 0], ["Mn", "1f", 0.5, 0, 0.5], ["S", "2i", 0.1759, 0.3473, 0.7056]], "relaxed_in": "r²SCAN", "before_relaxation": {"source": "a calculated one from the Alexandria database", "space_group": "C2/m", "cell": {"a": 6.177, "b": 3.584, "c": 6.749, "beta": 108.94}, "sites": [["Ag", "2a", 0, 0, 0], ["Mn", "2d", 0, 0.5, 0.5], ["S", "4i", 0.2454, 0, 0.7132]]}}, "values": {"formation_energy_eV_per_atom": -0.623, "energy_above_hull_meV_per_atom": 2, "cohesive_energy_eV_per_atom": 3.62, "band_gap_eV": 0.28, "gap_is_direct": false, "least_direct_gap_eV": 0.91, "density_g_per_cm3": 5.04, "volume_Å3_per_atom": 18.68, "magnetic_order": "antiferromagnetic", "kind_of_order_is_decided_in_this_method": true, "net_moment_μB_per_formula_unit": 0.0, "dimensions_of_bonding": 3, "is_polar": false, "nearest_neighbours_Å": {"Mn–S": 2.36, "Ag–S": 2.43}, "neighbours": {"Ag": "6 S (2 at 2.43, 2 at 3.16 and 2 at 3.19 Å, the nearest two 180° apart)", "Mn": "6 S (2 at 2.36, 2 at 2.37 and 2 at 2.77 Å) [MnS₆ octahedron, uneven bonds, angles 86 to 94°]", "S": "3 Mn (1 at 2.36, 1 at 2.37 and 1 at 2.77 Å) and 3 Ag (1 at 2.43, 1 at 3.16 and 1 at 3.19 Å)"}, "shortest_distances_of_other_pairs_Å": {"Ag–Ag": 3.41, "Mn–Mn": 3.41, "Ag–Mn": 3.71}, "lowest_mixture_of_other_formulas": [{"formula": "AgMn2S4", "space_group": "Fd-3m", "share_of_atoms": 0.583, "formation_energy_eV_per_atom": -0.697, "structure_is_by_analogy": true}, {"formula": "Ag2S", "space_group": "Cmcm", "share_of_atoms": 0.25, "formation_energy_eV_per_atom": -0.125, "structure_is_from": "the Materials Project"}, {"formula": "MnS", "space_group": "F-43m", "share_of_atoms": 0.167, "formation_energy_eV_per_atom": -1.12, "structure_is_from": "the Materials Project"}], "energy_above_that_mixture_meV_per_atom": 2}, "notes_on_the_results": {"notes": ["The crystal's relaxation began in space group C2/m with 4 atoms in the primitive cell, and didn't keep that symmetry.", "Through its 6 S, Ag shares edges with 6 Ag and 6 Mn, and corners with 6 Mn. Through its 6 S, Mn shares edges with 6 Ag and 6 Mn, and corners with 6 Ag.", "The strongest bonds, judged by their lengths, form a three-dimensional network, which would be layers without the Mn–S bonds of 2.77 Å or more.", "The MnS in the mixture lies 45 meV per atom below its usual form, which is in space group Fm-3m (COD 9008675).", "Another structure of this formula, one built by analogy with a form of AgCrS₂, in space group R3m, lies 28 meV per atom above the crystal.", "Against the structure on which the magnetic orders were first compared, the lowest one's relaxation strains the crystal by up to 9.6% and shifts atoms by up to 0.34 Å.", "Calculated moments can open a gap as narrow as this crystal's in one that is really a metal, as r²SCAN's do in TaSe₂, though a real gap may also be wider."]}, "run_times": {"relaxation_and_ground_state": ["The learned potential PET-OMat, first guess at the structure, which DFT may not use (4 atoms): 8 s on 4 vCPUs (Intel Xeon).", "r²SCAN single point, 16 runs (spin-polarised): from 10 s (4 atoms, 144 k-points) to 25 s (4 atoms, 726 k-points, light settings) on 4 vCPUs (Intel Xeon), summing to 4.8 min.", "r²SCAN single point, 27 runs (spin-polarised): from 10 s (8 atoms, 270 k-points) to 54 s (16 atoms, 180 k-points, light settings) on 16 vCPUs, summing to 9.6 min.", "r²SCAN relaxation, 21 runs (spin-polarised): from 6 s (8 atoms, 140 k-points, 2 steps) to 4.0 min (4 atoms, 3,872 k-points, 23 steps) on 16 vCPUs, summing to 17 min.", "r²SCAN relaxation (4 atoms, 240 k-points, spin-polarised, 4 steps): 18 s on 4 vCPUs (Intel Xeon).", "r²SCAN relaxation, 2 runs (16 atoms, 144 k-points, spin-polarised): 12 min (4 steps) and 24 min (12 steps) on 16 vCPUs (Intel Xeon).", "r²SCAN relaxation (16 atoms, 392 k-points, spin-polarised, 4 steps): 13 min on 32 vCPUs (Intel Xeon).", "r²SCAN single point (16 atoms, 320 k-points, spin-polarised): 3.0 min on 16 vCPUs (Intel Xeon).", "r²SCAN single point with band energies, 4 runs (8 atoms, 270 k-points, spin-polarised): from 12 s (bands at 30 k-points) to 23 s (bands at 443 k-points) on 16 vCPUs (Intel Xeon), summing to 64 s.", "Together these used 25 vCPU-hours."]}}